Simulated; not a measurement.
{"reaction": "GaCl2(O2CH) → GaCl2 + O2CH", "what": "Loss of O2CH from dichloro(formato)gallium as a radical, in the gas", "ligands": {"O2CH": "formato"}, "about": "Each species is calculated as one uncharged molecule in vacuum, in its lowest form found, whatever its form in a real solid, liquid or vapour. Molecules are chosen to fill series, and some have never been made.", "series": ["Loss of O2CH from MCl2(O2CH) as a radical, in the gas", "Loss of X from GaCl2X as a radical, in the gas"], "method": {"program": "The DFT code, in Gaussian basis sets, with all electrons and scalar relativity (X2C).", "structures": "Shapes, conformers and spins were searched with the learned potential OrbMol-v2. The lowest few of each spin were then relaxed in PBE0-D3(BJ), which also gave the harmonic vibrations. That used x2c-TZVPPall on C and H, and the energies' basis on other atoms.", "energies": "Single points on those structures, each with a search for lower electronic states, in x2c-TZVPPall (quadruple zeta from K on) with added diffuse functions, and with no counterpoise correction. Open shells are unrestricted, and so is a singlet where that lowers it. Each species has the spin that is lowest in ωB97M-V, which is the main method. ωB97M(2) is a double hybrid.", "CCSD(T)": "On restricted Hartree–Fock orbitals, in x2c-TZVPPall, plus MP2's change on going to x2c-QZVPPall with added diffuse functions. Hf to Hg instead have cc-pwCVTZ-PP and cc-pwCVQZ-PP, with core potentials. The valence is correlated, with any shells just under it, and the rest is frozen. It isn't extrapolated to a complete basis. Where CCSD(T)'s reference wasn't Hartree–Fock's lowest determinant, both runs of MP2 kept that reference, by maximum overlap. ", "thermal_terms": "An ideal gas at 1 bar, of rigid rotors with PBE0-D3(BJ)'s unscaled harmonic vibrations. The entropy of modes under about 100 cm⁻¹ is damped by Grimme's formula. Only one conformer counts, so entropies and free energies of floppy molecules are rough. All the methods share these terms, and the spin–orbit shift.", "charges_and_bond_orders": "Intrinsic charges and spin populations come from the DFT code's own form of intrinsic atomic orbitals, and bond orders are Wiberg–Mayer indices in similar orbitals.", "spin_orbit_coupling": "Only degenerate radicals' first-order lowering is counted, from their PBE0 orbitals, or for a free atom from the DFT code's built-in PBE atom."}, "check_against_measurements": "This reaction counts as unchecked, as the check had too few cases like it. On 36 measured main-group bond enthalpies (nearly all to H, halogens or alkyls, and none of them to Ga or In), ωB97M-V is off by a mean of 10 kJ/mol (3.1%), and passes the marks that were set beforehand.", "check_of_the_search": "Of 139 random reactions that were searched again, with 2.5 times the effort and other random starts, 0 of 263 species and 2 of 32 saddles came out over 4 kJ/mol lower. The largest fall in a barrier was 41 kJ/mol (13%). The reaction enthalpies moved by a mean of 0.1 kJ/mol (0.04%). That leaves out 1 whose repeat hadn't ended.", "doubts": ["Some of these results are doubtful; see the notes after them."], "products_less_reactants": {"enthalpy_at_298_K_kJ_per_mol": {"ωB97M-V": 443.0, "PBE0-D3(BJ)": 414.7, "r²SCAN-D4": 399.9, "ωB97M(2)": 450.6, "CCSD(T)": 457.2}, "agreement": "The 5 values agree on its sign. They span 57 kJ/mol, or 13% of ωB97M-V's.", "its_parts_kJ_per_mol": {"ωB97M-V electronic energy": 462.4, "spin–orbit shift": 0.0, "PBE0-D3(BJ) zero-point energy": -22.4, "heating to 298 K": 3.0}, "PBE0-D3(BJ)_entropy_at_298_K_J_per_mol_K": 188, "ωB97M-V_Gibbs_energy_at_1_bar_kJ_per_mol": {"298 K": 387, "500 K": 348, "700 K": 310}, "D3(BJ)_dispersion's_part_of_PBE0's_value_kJ_per_mol": 6.4}, "the_broken_bond_in_PBE0-D3(BJ)": {"ligand": "O2CH", "binds": "by 2 of its 2 possible donor atoms", "distances_Å": {"Ga–O": [1.989, 1.99]}, "sum_of_those_bonds'_orders": 0.82, "ligand's_intrinsic_charge_e": -0.39, "ligand's_Bader_charge_e": -0.64, "electronic_energy_to_part_the_unrelaxed_fragments_kJ_per_mol": 449, "their_relaxation_afterwards_kJ_per_mol": {"the rest": -4, "the ligand": -12}}, "ceilings_on_the_rate": {"method": "A rough ceiling, as no path was searched: the equilibrium constant, times the rate at which the two products would rejoin if every collision of hard spheres 5 Å across did so, and at most kT/h. A barrier to rejoining, a change of spin or the need to line up makes the real rate lower, perhaps by powers of ten. It's the forward rate alone, in the high-pressure limit, so a small molecule at a reactor's pressure can be far slower, and a surface far faster. The rates aren't checked against measurements, and an error of 10 kJ/mol changes one 8-fold at 300 °C. The methods share their entropies, whose error can be tenfold too, and isn't in the spread.", "200 °C": {"log10_of_the_rate_per_s": {"ωB97M-V": -29.2, "PBE0-D3(BJ)": -26.1, "r²SCAN-D4": -24.4, "ωB97M(2)": -30.0, "CCSD(T)": -30.7}, "spread_across_methods_in_powers_of_ten": 6.3, "in_ωB97M-V": {"set_by": "the products' parting", "ΔH_kJ_per_mol": 442, "log10_of_the_prefactor_of_exp(−ΔH/RT)_per_s": 19.7}}, "300 °C": {"log10_of_the_rate_per_s": {"ωB97M-V": -20.7, "PBE0-D3(BJ)": -18.1, "r²SCAN-D4": -16.7, "ωB97M(2)": -21.4, "CCSD(T)": -22.0}, "spread_across_methods_in_powers_of_ten": 5.2, "in_ωB97M-V": {"set_by": "the products' parting", "ΔH_kJ_per_mol": 442, "log10_of_the_prefactor_of_exp(−ΔH/RT)_per_s": 19.6}}, "400 °C": {"log10_of_the_rate_per_s": {"ωB97M-V": -14.7, "PBE0-D3(BJ)": -12.5, "r²SCAN-D4": -11.3, "ωB97M(2)": -15.3, "CCSD(T)": -15.8}, "spread_across_methods_in_powers_of_ten": 4.5, "in_ωB97M-V": {"set_by": "the products' parting", "ΔH_kJ_per_mol": 441, "log10_of_the_prefactor_of_exp(−ΔH/RT)_per_s": 19.5}}}, "species": [{"species": "GaCl2(O2CH)", "name": "dichloro(formato)gallium", "formula": "CHCl2GaO2", "spin": "singlet", "starts_relaxed": {"by the learned potential": 24, "by DFT, until clearly higher": 3}, "in_PBE0-D3(BJ)": {"bonds_to_the_centre": [{"ligand": "Cl", "count": 2, "distances_Å": {"Ga–Cl": 2.107}, "bond_order": 0.99, "relaxed_force_constant_N_per_m": 267, "ligand's_intrinsic_charge_e": -0.3}, {"ligand": "O2CH", "count": 1, "binds": "by 2 of its 2 possible donor atoms", "distances_Å": {"Ga–O": [1.989, 1.99]}, "sum_of_those_bonds'_orders": 0.82, "ligand's_intrinsic_charge_e": -0.39}], "angles_degrees": {"Cl–Ga–Cl": [123], "Cl–Ga–O": [113, 114], "O–Ga–O": [66]}, "centre's_charge_e": {"intrinsic": 0.98, "Bader": 1.76}, "dipole_moment_D": 2.58, "highest_filled_level_eV": -9.33, "orbital_gap_eV": 7.97, "zero_point_energy_kJ_per_mol": 71.2, "entropy_at_298_K_J_per_mol_K": 361, "strongest_harmonic_infrared_bands_[cm⁻¹,km/mol]": [[441, 92], [472, 120], [1302, 48], [1423, 104], [1610, 256]], "atoms_Å": "Ga 0.000 0.000 0.000; Cl -1.309 -1.494 0.702; Cl -0.556 1.452 -1.421; O 1.233 0.695 1.398; C 2.154 0.050 0.829; O 1.879 -0.623 -0.201; H 3.173 0.072 1.223"}}, {"species": "GaCl2", "name": "gallium dichloride", "formula": "Cl2Ga", "spin": "doublet", "⟨S²⟩_in_ωB97M-V": 0.754, "starts_relaxed": {"by the learned potential": 8, "by DFT, until clearly higher": 3}, "in_PBE0-D3(BJ)": {"bonds_to_the_centre": [{"ligand": "Cl", "count": 2, "distances_Å": {"Ga–Cl": 2.154}, "bond_order": 1.04, "relaxed_force_constant_N_per_m": 208, "ligand's_intrinsic_charge_e": -0.29}], "angles_degrees": {"Cl–Ga–Cl": [119]}, "centre's_charge_e": {"intrinsic": 0.58, "Bader": 1.1}, "centre's_intrinsic_spin_population": 0.69, "dipole_moment_D": 1.74, "highest_filled_level_eV": -7.15, "orbital_gap_eV": 2.98, "zero_point_energy_kJ_per_mol": 5.3, "entropy_at_298_K_J_per_mol_K": 302, "strongest_harmonic_infrared_bands_[cm⁻¹,km/mol]": [[113, 4], [363, 22], [412, 102]], "atoms_Å": "Ga 0.000 0.000 0.000; Cl -2.016 -0.518 0.554; Cl 1.107 -1.304 -1.309"}}, {"species": "O2CH", "name": "the neutral radical of the formato ligand", "formula": "CHO2", "smiles": "[O]C=O", "spin": "doublet", "⟨S²⟩_in_ωB97M-V": 0.756}], "notes_on_the_results": {"doubts": ["CCSD(T) is unsure for O2CH, whose T1 diagnostic is 0.050.", "The DFT code warned of O2CH in CCSD(T) (other roots, reference not lowest), so that method's value is less sure."]}, "run_times": ["search over shapes, conformers and spins, with the learned potential OrbMol-v2, 3 runs (3 to 7 atoms): 10 to 51 s each on 4 vCPUs (AMD EPYC, Intel Xeon).", "PBE0-D3(BJ) relaxations and vibrations, in the DFT code, 3 runs (3 to 7 atoms): 54 to 357 s each on 4 vCPUs (AMD EPYC).", "single points in four functionals, with PBE0's charges and bond orders, in the DFT code, 3 runs (3 to 7 atoms): 21 to 92 s each on 4 vCPUs (AMD EPYC).", "CCSD(T) in a triple-zeta basis, and MP2 in a quadruple-zeta one, in the DFT code (7 atoms): 32 s on 16 vCPUs (AMD EPYC).", "CCSD(T) in a triple-zeta basis, and MP2 in a quadruple-zeta one, in the DFT code, 3 runs (3 to 4 atoms): 15 to 47 s each on 4 vCPUs (AMD EPYC, Intel Xeon).", "PBE0-D3(BJ) single points of the two unrelaxed fragments, in the DFT code (3 atoms): 11 s on 4 vCPUs (AMD EPYC)."]}